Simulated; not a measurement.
{"formula": "MgIn5Se8", "space_group": "F-43m", "property": "relaxed structure and formation energy", "method": {"name": "r²SCAN+rVV10", "program": "dft"}, "notes": ["A learned potential took the relaxation's first steps, and DFT finished it. No distortion of lower symmetry was looked for, except any that an order of spins or orbitals brings, so the crystal may be unstable against one.", "The hull is built from a list of measured and predicted phases of these elements, in the same method. Most of those were relaxed by a learned potential and then loosely by DFT, which in a few left the potential's cell as it was.", "The states at the Fermi level are averaged over about 0.1 eV.", "A label such as In1 counts that element's sites, in the structure's order.", "The formation energy is relative to hcp Mg, fcc In and trigonal Se.", "Our list of phases has no other structure of this formula, so none was compared."], "structure": {"cell": {"a": 11.39}, "sites": [["Mg", "4a", 0, 0, 0], ["In", "4c", 0.25, 0.25, 0.25], ["In", "16e", 0.6275, 0.6275, 0.6275], ["Se", "16e", 0.3836, 0.3836, 0.3836], ["Se", "16e", 0.8688, 0.8688, 0.8688]], "relaxed_in": "r²SCAN+rVV10", "before_relaxation": {"source": "a calculated one from the Alexandria database", "space_group": "F-43m", "cell": {"a": 11.572}, "sites": [["Mg", "4a", 0, 0, 0], ["In", "4c", 0.25, 0.25, 0.25], ["In", "16e", 0.6274, 0.6274, 0.6274], ["Se", "16e", 0.3844, 0.3844, 0.3844], ["Se", "16e", 0.8685, 0.8685, 0.8685]]}}, "values": {"formation_energy_eV_per_atom": -0.761, "energy_above_hull_meV_per_atom": 32, "cohesive_energy_eV_per_atom": 3.38, "band_gap_eV": 0.0, "states_at_fermi_level_per_eV_per_atom": 0.2, "unenhanced_sommerfeld_coefficient_mJ_per_K2_per_mol_of_atoms": 0.47, "density_g_per_cm3": 5.53, "volume_Å3_per_atom": 26.39, "magnetic_order": "none", "dimensions_of_bonding": 3, "is_polar": false, "nearest_neighbours_Å": {"Mg–Se": 2.59, "In–Se": 2.64}, "neighbours": {"Mg": "4 Se at 2.59 Å [MgSe₄ tetrahedron]", "In1": "4 Se at 2.64 Å [InSe₄ tetrahedron]", "In2": "6 Se (3 at 2.75 and 3 at 2.78 Å) [InSe₆ octahedron, angles 85 to 94°]", "Se1": "4 In (1 at 2.64 and 3 at 2.78 Å)", "Se2": "1 Mg at 2.59 Å and 3 In at 2.75 Å"}, "shortest_distances_of_other_pairs_Å": {"In–In": 3.95}, "lowest_mixture_of_other_formulas": [{"formula": "MgIn2Se4", "space_group": "P-1", "share_of_atoms": 0.5, "formation_energy_eV_per_atom": -0.918, "structure_is_from": "the Materials Project"}, {"formula": "In2Se3", "space_group": "I4_1/amd", "share_of_atoms": 0.357, "formation_energy_eV_per_atom": -0.674, "structure_is_by_analogy": true}, {"formula": "InSe", "space_group": "R3m", "share_of_atoms": 0.143, "formation_energy_eV_per_atom": -0.654, "structure_is_from": "the Materials Project"}], "energy_above_that_mixture_meV_per_atom": 32}, "notes_on_the_results": {"notes": ["Through its 4 Se, Mg shares corners with 12 In. Through its 4 Se, In1 shares corners with 12 In (In–Se–In 122°). Through its 6 Se, In2 shares edges with 6 In, and corners with 3 Mg and 3 In (In–Se–In 122°).", "No moments survive from a start with parallel spins.", "Its Fermi level lies about 1.7 eV above a gap of about 0.3 eV, with 1 electron between them for every 14 atoms."], "on_the_method": {"known_error": "On compounds with a large volume per atom in our tests, it missed measured formation enthalpies by 0.06 eV per atom and volumes by 1.7% on average. Its competing phases and elements may have used any of our builds. Put on one zero, their energies agreed within 0.13 meV per atom in nine of ten, but about one magnetic run in fifty ended in another state."}}, "run_times": {"relaxation_and_ground_state": ["The learned potential PET-MAD, first guess at the structure, which DFT may not use (14 atoms): 9 s on 4 vCPUs (AMD EPYC).", "r²SCAN+rVV10 single point, 4 runs (14 atoms): from 13 s (5×5×5 k-mesh, light settings) to 29 s (6×6×6 k-mesh) on 4 vCPUs (AMD EPYC), summing to 77 s.", "r²SCAN+rVV10 relaxation (14 atoms, 5×5×5 k-mesh, 4 steps): 12 s on 16 vCPUs (AMD EPYC).", "r²SCAN+rVV10 single point with band energies (14 atoms, 5×5×5 k-mesh, bands at 29 k-points): 10 s on 16 vCPUs (AMD EPYC).", "Together these used 12 vCPU-minutes."]}}